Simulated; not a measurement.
{"material": "amorphous Si₀.₉Ga₀.₁O₁.₄₂N₀.₃₅ on Ga₂AsSb", "family": "amorphous insulators on silicon, germanium and other cubic channels", "design": {"channel": "Ga2AsSb", "host": "Si", "guest": "Ga", "share": 0.1, "nitrogen": 0.2}, "what": "one periodic stack of amorphous Si₀.₉Ga₀.₁O₁.₄₂N₀.₃₅ and Ga₂AsSb(001), with two interfaces", "formula": "Ga54As20N24O93Sb20Si54", "method": "A stack is periodic, with two abrupt interfaces on Ga₂AsSb(001), and has no native oxide, interlayer, hydrogen or fixed charge. Both of the channel's faces end in Ga. The insulator has just enough extra anions to take the electrons of the faces' cut bonds. The channel is an unstrained, ordered cell of eight atoms, and not a random alloy. The insulator was melted and quenched between the faces by the learned potential PET-MAD, with every mass set to 25 u, under restraints that keep the channel whole, its back bonds free of anions, the anions apart and the film unpolarised. Then r²SCAN relaxed it for up to about eight steps at one k-point, with the channel's inner planes held, and lined up the two sides by the potentials at their atoms. The insulator's edges are medians over 5 cells of the glass alone, which PET-MAD quenched and r²SCAN relaxed. They are from PBE0 with 1/ε∞ of exact exchange, in one snapshot of PET-MAD's zero-point and 300 K vibrations. The channel's edges are HSE06's at r²SCAN's lattice, with the valence edge raised as spin–orbit coupling raises r²SCAN's. The code is our DFT code, but for the channel's lattice and spin–orbit shift and the glass's ε∞, which are VASP's.", "check_against_measurements": {"summary": "This method failed its check, against internal photoemission from one group on 12 channels and photoemission from seven groups on silicon. Between channels, a change in the insulator's conduction edge over the channel's valence edge was 0.68 eV off (root mean square), where 0.5 was allowed and predicting no change gives 0.70. A change of insulator was 0.69 eV off for electrons, against 0.64, and 0.87 for holes, against 0.92. Without silica, both were about twice as far off as predicting no change. Against internal photoemission, the conduction edges of insulators other than silica lay 0.5 eV too low on silicon, on average, and 0.5 eV too high on germanium. Barriers for holes were 0.7 eV too high on average, and Al₂O₃'s and HfO₂'s on silicon 0.9 to 2.3 eV too high. Nine of the alloy channels weren't compared, SiGe among them. The channel's gap, which the barrier for electrons subtracts, is unchecked, as are the density, the permittivity and the bonds.", "properties": {}}, "caveats": ["The potential feels no long-range field, and it sets where the ions near the interface end up, and so the interface's dipole. Melting eight pairs again in r²SCAN moved their mean barriers by up to 0.7 eV, and the standard errors leave that out.", "A stack has a gap if r²SCAN gives it over 0.3 eV at its one k-point. The others are averaged in, and the mean is unsound if they are the majority.", "By our own rule, a cell is partly crystallised if its cations' strongest Bragg peak is over half a perfect crystal's. Glassy ones have 0.15 to 0.4 of it, and some lie between.", "The hybrid's gaps of these glasses can miss those of real films by about 2 eV either way. Silica's is 9.9 eV against a measured 8.9 (Afanas'ev and Stesmans, 2000)."], "this_stack": {"electron_barrier_ev": 3.709, "hole_barrier_ev": 3.281, "r2scan_gap_at_one_k_point_ev": 0.726}, "mean_of_all_stacks": {"electron_barrier_ev": null, "hole_barrier_ev": null, "percent_with_a_gap": 40.0}, "partly_crystallised": false, "strongest_bragg_peak_of_the_cations": 0.134, "mean_atom_of_the_channel_faces": {"bonds_to_insulator_anions": 1.875, "bonds_to_insulator_cations": 0.25, "bonds_along_the_face": 0.0, "share_with_under_four_bonds": 0.25}, "largest_force_left_ev_angstrom": 0.118, "quench_ps": 13.8, "structure_from_learned_potential": {"lattice_angstrom": [[11.814, 0.0, 0.0], [0.0, 11.814, 0.0], [0.0, 0.0, 33.043]], "sites_fractional": [["Ga", 0.0287, 0.025, 0.4371], ["Ga", 0.215, 0.2712, 0.4522], ["Ga", 0.0375, 0.5466, 0.433], ["Ga", 0.2353, 0.7512, 0.4444], ["Ga", 0.5005, 0.0413, 0.4607], ["Ga", 0.7386, 0.2175, 0.4861], ["Ga", 0.5451, 0.4904, 0.4504], ["Ga", 0.7759, 0.8027, 0.4255], ["As", 0.1232, 0.3863, 0.3996], ["Sb", 0.3709, 0.1498, 0.409], ["As", 0.1439, 0.8889, 0.3975], ["Sb", 0.3951, 0.6285, 0.4091], ["As", 0.6536, 0.367, 0.405], ["Sb", 0.8539, 0.1339, 0.4073], ["As", 0.6133, 0.9036, 0.4037], ["Sb", 0.8716, 0.6311, 0.3934], ["Ga", 0.9992, 0.2448, 0.3596], ["Ga", 0.2555, 0.0158, 0.3567], ["Ga", 0.0218, 0.7621, 0.3553], ["Ga", 0.2568, 0.5115, 0.3591], ["Ga", 0.5162, 0.2632, 0.3611], ["Ga", 0.745, 0.0068, 0.3563], ["Ga", 0.5112, 0.7538, 0.3596], ["Ga", 0.7325, 0.494, 0.3553], ["As", 0.125, 0.125, 0.3128], ["Sb", 0.375, 0.375, 0.3128], ["As", 0.125, 0.625, 0.3128], ["Sb", 0.375, 0.875, 0.3128], ["As", 0.625, 0.125, 0.3128], ["Sb", 0.875, 0.375, 0.3128], ["As", 0.625, 0.625, 0.3128], ["Sb", 0.875, 0.875, 0.3128], ["Ga", 0.0087, 0.0, 0.2681], ["Ga", 0.2413, 0.25, 0.2681], ["Ga", 0.0087, 0.5, 0.2681], ["Ga", 0.2413, 0.75, 0.2681], ["Ga", 0.5087, 0.0, 0.2681], ["Ga", 0.7413, 0.25, 0.2681], ["Ga", 0.5087, 0.5, 0.2681], ["Ga", 0.7413, 0.75, 0.2681], ["As", 0.125, 0.375, 0.2235], ["Sb", 0.375, 0.125, 0.2235], ["As", 0.125, 0.875, 0.2235], ["Sb", 0.375, 0.625, 0.2235], ["As", 0.625, 0.375, 0.2235], ["Sb", 0.875, 0.125, 0.2235], ["As", 0.625, 0.875, 0.2235], ["Sb", 0.875, 0.625, 0.2235], ["Ga", 0.0087, 0.25, 0.1788], ["Ga", 0.2413, 0.0, 0.1788], ["Ga", 0.0087, 0.75, 0.1788], ["Ga", 0.2413, 0.5, 0.1788], ["Ga", 0.5087, 0.25, 0.1788], ["Ga", 0.7413, 0.0, 0.1788], ["Ga", 0.5087, 0.75, 0.1788], ["Ga", 0.7413, 0.5, 0.1788], ["As", 0.125, 0.125, 0.1341], ["Sb", 0.375, 0.375, 0.1341], ["As", 0.125, 0.625, 0.1341], ["Sb", 0.375, 0.875, 0.1341], ["As", 0.625, 0.125, 0.1341], ["Sb", 0.875, 0.375, 0.1341], ["As", 0.625, 0.625, 0.1341], ["Sb", 0.875, 0.875, 0.1341], ["Ga", 0.0025, 0.0078, 0.0902], ["Ga", 0.2528, 0.2437, 0.0881], ["Ga", 0.0103, 0.5023, 0.0841], ["Ga", 0.2412, 0.745, 0.0919], ["Ga", 0.5162, 0.9997, 0.0913], ["Ga", 0.7474, 0.2436, 0.0905], ["Ga", 0.5131, 0.5001, 0.0918], ["Ga", 0.7512, 0.7384, 0.0908], ["As", 0.1475, 0.3688, 0.0395], ["Sb", 0.4028, 0.1309, 0.042], ["As", 0.1238, 0.8718, 0.0497], ["Sb", 0.3854, 0.6315, 0.0488], ["As", 0.6305, 0.372, 0.0508], ["Sb", 0.884, 0.1368, 0.0414], ["As", 0.6418, 0.8761, 0.054], ["Sb", 0.8697, 0.626, 0.0345], ["Ga", 0.0669, 0.212, 0.9977], ["Ga", 0.2411, 0.0083, 0.0161], ["Ga", 0.9666, 0.8161, 0.0035], ["Ga", 0.303, 0.4719, 0.0019], ["Ga", 0.5231, 0.2792, 0.9963], ["Ga", 0.754, 0.9863, 0.0043], ["Ga", 0.5106, 0.7785, 0.0094], ["Ga", 0.726, 0.4765, 0.9969], ["N", 0.2971, 0.1987, 0.8426], ["O", 0.4585, 0.6233, 0.8321], ["N", 0.0792, 0.2897, 0.8648], ["O", 0.8603, 0.9284, 0.5381], ["Si", 0.7394, 0.473, 0.529], ["O", 0.5894, 0.1533, 0.4852], ["N", 0.6858, 0.5166, 0.8146], ["O", 0.9882, 0.0587, 0.6591], ["O", 0.0136, 0.9295, 0.479], ["O", 0.5894, 0.887, 0.6174], ["N", 0.2776, 0.8184, 0.6574], ["O", 0.3491, 0.5745, 0.9622], ["O", 0.0255, 0.1931, 0.5938], ["Si", 0.2433, 0.8499, 0.7084], ["O", 0.5134, 0.7109, 0.7593], ["Si", 0.3862, 0.3848, 0.5197], ["Si", 0.7176, 0.4351, 0.774], ["O", 0.7932, 0.2567, 0.7072], ["Si", 0.158, 0.0253, 0.9334], ["Si", 0.5947, 0.063, 0.785], ["Ga", 0.7439, 0.6876, 0.5072], ["O", 0.4523, 0.1956, 0.904], ["O", 0.9105, 0.8525, 0.6387], ["Si", 0.5035, 0.8409, 0.7408], ["Si", 0.9857, 0.5563, 0.811], ["Si", 0.0611, 0.32, 0.6094], ["Si", 0.3563, 0.6965, 0.6524], ["Si", 0.0939, 0.9629, 0.8186], ["O", 0.5337, 0.0392, 0.5613], ["Si", 0.3791, 0.8326, 0.5118], ["Si", 0.2737, 0.872, 0.8144], ["Si", 0.4307, 0.5526, 0.5845], ["Si", 0.7607, 0.0984, 0.8574], ["O", 0.6274, 0.3446, 0.7543], ["N", 0.0931, 0.1084, 0.816], ["O", 0.6557, 0.9996, 0.9625], ["Si", 0.1422, 0.4195, 0.5366], ["Si", 0.8869, 0.3022, 0.9409], ["Si", 0.8608, 0.7284, 0.6477], ["Si", 0.0821, 0.1296, 0.6335], ["Si", 0.84, 0.4861, 0.6162], ["Si", 0.4415, 0.2828, 0.6801], ["O", 0.8929, 0.629, 0.6102], ["O", 0.709, 0.3525, 0.5126], ["Si", 0.5374, 0.7451, 0.5449], ["Si", 0.3202, 0.1965, 0.8939], ["Si", 0.5993, 0.8054, 0.6563], ["O", 0.8852, 0.9233, 0.9744], ["O", 0.1755, 0.2076, 0.7219], ["O", 0.959, 0.1199, 0.5294], ["O", 0.8429, 0.0466, 0.6009], ["O", 0.4056, 0.2708, 0.6336], ["O", 0.1992, 0.4405, 0.7237], ["N", 0.1446, 0.0821, 0.9809], ["N", 0.1133, 0.5604, 0.5386], ["O", 0.3367, 0.761, 0.8874], ["Si", 0.3907, 0.6365, 0.8756], ["O", 0.5732, 0.3784, 0.8923], ["Si", 0.9509, 0.1036, 0.8051], ["O", 0.8481, 0.5684, 0.5228], ["Si", 0.6596, 0.2433, 0.7205], ["Si", 0.2771, 0.1162, 0.7217], ["O", 0.3669, 0.8459, 0.7332], ["Si", 0.8513, 0.06, 0.552], ["O", 0.8256, 0.348, 0.7763], ["O", 0.9483, 0.4302, 0.8259], ["Si", 0.1523, 0.5772, 0.8813], ["O", 0.4445, 0.4019, 0.4766], ["Si", 0.8216, 0.5529, 0.6997], ["Si", 0.3688, 0.1034, 0.8118], ["N", 0.244, 0.9954, 0.6966], ["N", 0.7846, 0.4802, 0.6615], ["O", 0.4561, 0.8968, 0.9768], ["O", 0.3178, 0.7491, 0.8017], ["O", 0.6093, 0.2539, 0.5949], ["O", 0.8358, 0.7881, 0.4791], ["O", 0.1935, 0.8894, 0.9362], ["Si", 0.9369, 0.3135, 0.853], ["Si", 0.1356, 0.3272, 0.7397], ["Si", 0.7001, 0.8921, 0.7943], ["N", 0.9137, 0.6653, 0.694], ["Si", 0.413, 0.6571, 0.7867], ["O", 0.0413, 0.0356, 0.9094], ["Si", 0.9935, 0.223, 0.5], ["O", 0.406, 0.4014, 0.7021], ["Si", 0.6975, 0.9761, 0.7159], ["Ga", 0.6181, 0.506, 0.8678], ["O", 0.7643, 0.5356, 0.7423], ["Si", 0.5802, 0.249, 0.9068], ["Si", 0.135, 0.6867, 0.5101], ["N", 0.8749, 0.1847, 0.8392], ["O", 0.9554, 0.9622, 0.8104], ["O", 0.4009, 0.9474, 0.4861], ["O", 0.6138, 0.2451, 0.9545], ["O", 0.7532, 0.4696, 0.5786], ["O", 0.2451, 0.3655, 0.5058], ["O", 0.2505, 0.3, 0.9173], ["Si", 0.4881, 0.3151, 0.5968], ["N", 0.6448, 0.1048, 0.7379], ["O", 0.5966, 0.5328, 0.973], ["Si", 0.2075, 0.8099, 0.8958], ["O", 0.7162, 0.7704, 0.8146], ["O", 0.7456, 0.1326, 0.5354], ["Si", 0.7519, 0.6441, 0.8317], ["O", 0.1059, 0.4788, 0.9113], ["O", 0.3951, 0.9939, 0.6239], ["N", 0.7064, 0.0265, 0.817], ["O", 0.9558, 0.4107, 0.6105], ["O", 0.2849, 0.5499, 0.8744], ["O", 0.6548, 0.5561, 0.4992], ["O", 0.9229, 0.1492, 0.7599], ["O", 0.309, 0.1029, 0.7688], ["Si", 0.8882, 0.2723, 0.742], ["N", 0.5922, 0.8788, 0.7011], ["O", 0.4935, 0.7178, 0.6585], ["O", 0.6679, 0.1795, 0.8789], ["O", 0.1113, 0.2607, 0.6513], ["O", 0.0123, 0.5883, 0.7625], ["O", 0.49, 0.4505, 0.6082], ["O", 0.8852, 0.2614, 0.474], ["Si", 0.8775, 0.9897, 0.6434], ["N", 0.1323, 0.7676, 0.7224], ["O", 0.1617, 0.3773, 0.5832], ["O", 0.001, 0.3412, 0.7287], ["O", 0.5362, 0.631, 0.5714], ["O", 0.1823, 0.0416, 0.6217], ["O", 0.132, 0.6965, 0.9046], ["O", 0.887, 0.6436, 0.8221], ["N", 0.1188, 0.6482, 0.4604], ["O", 0.7706, 0.9078, 0.7511], ["O", 0.0339, 0.301, 0.9473], ["N", 0.2503, 0.7745, 0.5028], ["O", 0.0982, 0.5837, 0.8367], ["O", 0.1794, 0.9199, 0.7819], ["Si", 0.0299, 0.6819, 0.7264], ["O", 0.4282, 0.3922, 0.9738], ["O", 0.8067, 0.0024, 0.8877], ["O", 0.8332, 0.3889, 0.9723], ["N", 0.4401, 0.285, 0.5491], ["O", 0.4795, 0.7355, 0.4995], ["O", 0.1544, 0.3191, 0.7888], ["O", 0.3875, 0.1755, 0.7028], ["O", 0.2658, 0.0809, 0.9109], ["N", 0.4978, 0.5916, 0.9062], ["Si", 0.5724, 0.8978, 0.949], ["Ga", 0.6182, 0.7132, 0.9107], ["O", 0.319, 0.6085, 0.6885], ["N", 0.7182, 0.6291, 0.8813], ["O", 0.7241, 0.7377, 0.6533], ["O", 0.6698, 0.7779, 0.5412], ["O", 0.0963, 0.1722, 0.4704], ["Ga", 0.5764, 0.1782, 0.5462], ["O", 0.6235, 0.7682, 0.9667], ["O", 0.3411, 0.6264, 0.6106], ["Si", 0.9389, 0.8552, 0.5081], ["O", 0.0367, 0.3412, 0.5207], ["Ga", 0.8987, 0.0298, 0.929], ["O", 0.3639, 0.9709, 0.8265], ["Si", 0.1219, 0.3427, 0.9093], ["Si", 0.4863, 0.9467, 0.5906], ["Si", 0.4738, 0.5187, 0.951], ["O", 0.366, 0.5038, 0.5446], ["Si", 0.1611, 0.2299, 0.8267], ["O", 0.5003, 0.1419, 0.8068], ["Ga", 0.9721, 0.6221, 0.5558], ["O", 0.8729, 0.3488, 0.895], ["O", 0.7781, 0.999, 0.677], ["Si", 0.3236, 0.5002, 0.7185], ["N", 0.0176, 0.7567, 0.532], ["O", 0.5697, 0.8616, 0.9021], ["Si", 0.2775, 0.9642, 0.6462], ["N", 0.1696, 0.8786, 0.8526], ["N", 0.5597, 0.9219, 0.7788], ["N", 0.4345, 0.839, 0.5612], ["O", 0.5777, 0.2694, 0.6833], ["O", 0.8614, 0.1715, 0.9494], ["O", 0.3604, 0.5494, 0.7631]]}, "structure_after_r2scan": {"lattice_angstrom": [[11.814, 0.0, 0.0], [0.0, 11.814, 0.0], [0.0, 0.0, 33.043]], "sites_fractional": [["Ga", 0.0176, 0.0113, 0.4359], ["Ga", 0.2028, 0.2552, 0.452], ["Ga", 0.0255, 0.5299, 0.4315], ["Ga", 0.2228, 0.7389, 0.4431], ["Ga", 0.4897, 0.0221, 0.4592], ["Ga", 0.7267, 0.1958, 0.4861], ["Ga", 0.5293, 0.479, 0.4505], ["Ga", 0.7649, 0.79, 0.426], ["As", 0.1178, 0.374, 0.3987], ["Sb", 0.3651, 0.143, 0.4097], ["As", 0.1409, 0.8838, 0.3972], ["Sb", 0.3886, 0.6237, 0.4094], ["As", 0.6476, 0.3649, 0.4053], ["Sb", 0.849, 0.1252, 0.4055], ["As", 0.6084, 0.8978, 0.403], ["Sb", 0.867, 0.6259, 0.3918], ["Ga", 0.9939, 0.2382, 0.359], ["Ga", 0.2533, 0.0131, 0.3569], ["Ga", 0.0183, 0.7591, 0.3554], ["Ga", 0.2526, 0.5066, 0.3595], ["Ga", 0.5119, 0.2599, 0.3617], ["Ga", 0.7407, 0.0012, 0.3555], ["Ga", 0.5067, 0.7476, 0.3592], ["Ga", 0.7263, 0.4896, 0.3549], ["As", 0.125, 0.125, 0.3128], ["Sb", 0.375, 0.375, 0.3128], ["As", 0.125, 0.625, 0.3128], ["Sb", 0.375, 0.875, 0.3128], ["As", 0.625, 0.125, 0.3128], ["Sb", 0.875, 0.375, 0.3128], ["As", 0.625, 0.625, 0.3128], ["Sb", 0.875, 0.875, 0.3128], ["Ga", 0.0087, 0.0, 0.2681], ["Ga", 0.2413, 0.25, 0.2681], ["Ga", 0.0087, 0.5, 0.2681], ["Ga", 0.2413, 0.75, 0.2681], ["Ga", 0.5087, 0.0, 0.2681], ["Ga", 0.7413, 0.25, 0.2681], ["Ga", 0.5087, 0.5, 0.2681], ["Ga", 0.7413, 0.75, 0.2681], ["As", 0.125, 0.375, 0.2235], ["Sb", 0.375, 0.125, 0.2235], ["As", 0.125, 0.875, 0.2235], ["Sb", 0.375, 0.625, 0.2235], ["As", 0.625, 0.375, 0.2235], ["Sb", 0.875, 0.125, 0.2235], ["As", 0.625, 0.875, 0.2235], ["Sb", 0.875, 0.625, 0.2235], ["Ga", 0.0087, 0.25, 0.1788], ["Ga", 0.2413, 0.0, 0.1788], ["Ga", 0.0087, 0.75, 0.1788], ["Ga", 0.2413, 0.5, 0.1788], ["Ga", 0.5087, 0.25, 0.1788], ["Ga", 0.7413, 0.0, 0.1788], ["Ga", 0.5087, 0.75, 0.1788], ["Ga", 0.7413, 0.5, 0.1788], ["As", 0.125, 0.125, 0.1341], ["Sb", 0.375, 0.375, 0.1341], ["As", 0.125, 0.625, 0.1341], ["Sb", 0.375, 0.875, 0.1341], ["As", 0.625, 0.125, 0.1341], ["Sb", 0.875, 0.375, 0.1341], ["As", 0.625, 0.625, 0.1341], ["Sb", 0.875, 0.875, 0.1341], ["Ga", 0.0021, 0.0068, 0.0897], ["Ga", 0.2488, 0.2446, 0.0882], ["Ga", 0.0083, 0.5007, 0.0837], ["Ga", 0.2406, 0.744, 0.0919], ["Ga", 0.5148, 0.9997, 0.0912], ["Ga", 0.7464, 0.2443, 0.0899], ["Ga", 0.5127, 0.4999, 0.0918], ["Ga", 0.751, 0.7374, 0.0902], ["As", 0.1379, 0.3612, 0.0383], ["Sb", 0.3937, 0.1264, 0.0425], ["As", 0.1199, 0.8672, 0.0488], ["Sb", 0.3792, 0.6246, 0.0486], ["As", 0.6229, 0.3676, 0.0498], ["Sb", 0.8752, 0.1276, 0.0399], ["As", 0.6334, 0.8697, 0.0532], ["Sb", 0.8636, 0.6196, 0.0329], ["Ga", 0.0546, 0.2006, 0.9966], ["Ga", 0.2357, 0.0032, 0.0142], ["Ga", 0.9601, 0.8095, 0.0034], ["Ga", 0.2913, 0.467, 0.002], ["Ga", 0.5089, 0.2721, 0.9966], ["Ga", 0.7438, 0.9759, 0.0027], ["Ga", 0.499, 0.7713, 0.0089], ["Ga", 0.7144, 0.4709, 0.9952], ["N", 0.2714, 0.1756, 0.8411], ["O", 0.4304, 0.6051, 0.8297], ["N", 0.0551, 0.2691, 0.8636], ["O", 0.8428, 0.9078, 0.5353], ["Si", 0.7209, 0.4527, 0.5284], ["O", 0.5774, 0.1333, 0.4845], ["N", 0.6608, 0.4963, 0.8147], ["O", 0.9597, 0.0426, 0.6594], ["O", 0.9826, 0.899, 0.4709], ["O", 0.5601, 0.8686, 0.6174], ["N", 0.2502, 0.7992, 0.6559], ["O", 0.3362, 0.567, 0.9615], ["O", 0.9949, 0.1778, 0.5937], ["Si", 0.2151, 0.8318, 0.7071], ["O", 0.4818, 0.6897, 0.7567], ["Si", 0.3702, 0.3694, 0.518], ["Si", 0.6894, 0.4122, 0.7745], ["O", 0.7625, 0.2381, 0.7069], ["Si", 0.1415, 0.0096, 0.9326], ["Si", 0.5691, 0.0413, 0.7851], ["Ga", 0.7223, 0.6678, 0.51], ["O", 0.4318, 0.1853, 0.9004], ["O", 0.8854, 0.8321, 0.6399], ["Si", 0.4755, 0.8214, 0.7401], ["Si", 0.9627, 0.534, 0.8098], ["Si", 0.0376, 0.3034, 0.6088], ["Si", 0.3282, 0.6766, 0.6517], ["Si", 0.067, 0.9427, 0.8173], ["O", 0.5091, 0.0224, 0.5606], ["Si", 0.3624, 0.8156, 0.5103], ["Si", 0.2448, 0.8493, 0.812], ["Si", 0.4097, 0.5343, 0.5843], ["Si", 0.7381, 0.0762, 0.8571], ["O", 0.5964, 0.3263, 0.7535], ["N", 0.0667, 0.0879, 0.8139], ["O", 0.6491, 0.9823, 0.9596], ["Si", 0.1257, 0.3999, 0.5361], ["Si", 0.8662, 0.2857, 0.9399], ["Si", 0.8327, 0.7082, 0.6478], ["Si", 0.053, 0.1123, 0.6332], ["Si", 0.8166, 0.4686, 0.6153], ["Si", 0.4117, 0.2639, 0.6772], ["O", 0.8669, 0.612, 0.6091], ["O", 0.6949, 0.3338, 0.5098], ["Si", 0.5167, 0.7292, 0.5458], ["Si", 0.2994, 0.177, 0.8922], ["Si", 0.5712, 0.7856, 0.6559], ["O", 0.8764, 0.912, 0.9739], ["O", 0.1388, 0.1829, 0.7221], ["O", 0.9487, 0.0925, 0.5284], ["O", 0.8238, 0.0191, 0.5997], ["O", 0.3845, 0.2512, 0.6298], ["O", 0.1704, 0.4155, 0.7215], ["N", 0.1335, 0.071, 0.9795], ["N", 0.0945, 0.5402, 0.5359], ["O", 0.3128, 0.7425, 0.8849], ["Si", 0.3677, 0.6177, 0.8739], ["O", 0.5673, 0.3611, 0.8961], ["Si", 0.9239, 0.0824, 0.8042], ["O", 0.8296, 0.5486, 0.5228], ["Si", 0.6289, 0.2236, 0.7205], ["Si", 0.2449, 0.0969, 0.7203], ["O", 0.3393, 0.8307, 0.7317], ["Si", 0.8371, 0.0373, 0.5513], ["O", 0.7919, 0.3191, 0.7777], ["O", 0.925, 0.4067, 0.823], ["Si", 0.1297, 0.5578, 0.8806], ["O", 0.4241, 0.3901, 0.4741], ["Si", 0.7967, 0.5292, 0.6994], ["Si", 0.3422, 0.0808, 0.8101], ["N", 0.2135, 0.9763, 0.6947], ["N", 0.7606, 0.4605, 0.6602], ["O", 0.4447, 0.8902, 0.9763], ["O", 0.2852, 0.7258, 0.7982], ["O", 0.5923, 0.2346, 0.5936], ["O", 0.8125, 0.7619, 0.4796], ["O", 0.1699, 0.8716, 0.9346], ["Si", 0.9129, 0.293, 0.852], ["Si", 0.1046, 0.3052, 0.7394], ["Si", 0.6756, 0.871, 0.7933], ["N", 0.8857, 0.6445, 0.6937], ["Si", 0.3829, 0.6348, 0.7846], ["O", 0.0255, 0.0258, 0.9085], ["Si", 0.9813, 0.1997, 0.5004], ["O", 0.3768, 0.3852, 0.6972], ["Si", 0.6693, 0.9569, 0.7152], ["Ga", 0.5999, 0.488, 0.869], ["O", 0.7424, 0.5079, 0.7421], ["Si", 0.5615, 0.2294, 0.9074], ["Si", 0.119, 0.668, 0.508], ["N", 0.8506, 0.1639, 0.8387], ["O", 0.9286, 0.9411, 0.8095], ["O", 0.3876, 0.9258, 0.482], ["O", 0.5901, 0.218, 0.9552], ["O", 0.7301, 0.4487, 0.5778], ["O", 0.2291, 0.347, 0.5051], ["O", 0.2277, 0.279, 0.9154], ["Si", 0.4712, 0.2966, 0.5948], ["N", 0.6161, 0.0845, 0.7376], ["O", 0.5836, 0.5228, 0.9707], ["Si", 0.1837, 0.7914, 0.8944], ["O", 0.693, 0.7483, 0.8123], ["O", 0.7328, 0.1126, 0.5354], ["Si", 0.7292, 0.6237, 0.8307], ["O", 0.0842, 0.4588, 0.9102], ["O", 0.364, 0.9772, 0.6216], ["N", 0.6813, 0.0044, 0.8168], ["O", 0.9356, 0.3978, 0.6085], ["O", 0.2623, 0.5304, 0.8736], ["O", 0.6349, 0.5372, 0.4999], ["O", 0.8927, 0.1255, 0.7589], ["O", 0.2869, 0.0841, 0.7662], ["Si", 0.8567, 0.2495, 0.7423], ["N", 0.5644, 0.8593, 0.7005], ["O", 0.4654, 0.6973, 0.6579], ["O", 0.6454, 0.1565, 0.8791], ["O", 0.0876, 0.2427, 0.6504], ["O", 0.9905, 0.5664, 0.7613], ["O", 0.4716, 0.4316, 0.6067], ["O", 0.8731, 0.2379, 0.4748], ["Si", 0.852, 0.9687, 0.6438], ["N", 0.1038, 0.7491, 0.7201], ["O", 0.1409, 0.3578, 0.5829], ["O", 0.9693, 0.3208, 0.7296], ["O", 0.5137, 0.6156, 0.5722], ["O", 0.1511, 0.0227, 0.6202], ["O", 0.1094, 0.6774, 0.9035], ["O", 0.8632, 0.6208, 0.8199], ["N", 0.1094, 0.6317, 0.458], ["O", 0.7444, 0.8879, 0.7497], ["O", 0.0131, 0.2836, 0.9462], ["N", 0.2326, 0.7606, 0.5015], ["O", 0.0736, 0.5621, 0.8362], ["O", 0.1503, 0.8994, 0.78], ["Si", 0.0028, 0.6628, 0.7259], ["O", 0.4139, 0.3834, 0.9732], ["O", 0.7902, 0.9808, 0.8864], ["O", 0.8131, 0.3737, 0.9709], ["N", 0.4282, 0.2692, 0.546], ["O", 0.4633, 0.7173, 0.4995], ["O", 0.1293, 0.2986, 0.788], ["O", 0.348, 0.16, 0.6981], ["O", 0.2532, 0.0587, 0.9101], ["N", 0.4781, 0.5736, 0.9035], ["Si", 0.559, 0.8854, 0.9474], ["Ga", 0.5984, 0.6994, 0.909], ["O", 0.2866, 0.5897, 0.6876], ["N", 0.699, 0.6135, 0.8806], ["O", 0.6957, 0.7183, 0.6519], ["O", 0.6496, 0.7613, 0.5429], ["O", 0.0845, 0.1527, 0.4694], ["Ga", 0.5604, 0.1582, 0.5453], ["O", 0.6058, 0.7547, 0.9649], ["O", 0.3163, 0.6047, 0.6099], ["Si", 0.9192, 0.8321, 0.5056], ["O", 0.0228, 0.3182, 0.5204], ["Ga", 0.882, 0.0151, 0.9273], ["O", 0.337, 0.9471, 0.8231], ["Si", 0.0995, 0.3228, 0.9078], ["Si", 0.4602, 0.9306, 0.5902], ["Si", 0.4591, 0.5081, 0.9501], ["O", 0.3481, 0.4869, 0.5435], ["Si", 0.1358, 0.2083, 0.8256], ["O", 0.474, 0.1191, 0.8065], ["Ga", 0.9549, 0.6027, 0.5551], ["O", 0.8519, 0.3321, 0.8939], ["O", 0.7486, 0.9802, 0.6757], ["Si", 0.2932, 0.4789, 0.7165], ["N", 0.0002, 0.736, 0.5295], ["O", 0.5503, 0.8485, 0.9006], ["Si", 0.2477, 0.9453, 0.6446], ["N", 0.1435, 0.8575, 0.8507], ["N", 0.5353, 0.9001, 0.7781], ["N", 0.4129, 0.8235, 0.5597], ["O", 0.5464, 0.2466, 0.6831], ["O", 0.8388, 0.155, 0.9474], ["O", 0.3321, 0.5254, 0.7612]]}, "definitions": "The barrier for holes is the channel's valence edge less the insulator's, and that for electrons is the insulator's conduction edge less the channel's. By our own rule, the glass's valence edge passes over one filled level for every 20 anions, which in oxides usually puts it 0.2 to 0.7 eV under the highest, and with nitrogen can put it further. Its conduction edge passes over up to as many empty levels that are spread over fewer than ten atoms.", "notes_on_the_results": {"why_null": "Most of this design's stacks have no gap, so charge can cross their interfaces and pin the line-up. The mean barriers are left null, as are those of each stack with no gap."}, "run_times": ["r²SCAN and HSE06 on the channel's crystal in our DFT code (8 atoms): 91 s on 16 vCPUs (AMD EPYC).", "melt, quench and vibrations of the glass with PET-MAD, 6 runs (119 atoms): 2,761 to 3,071 s each on 4 vCPUs (AMD EPYC).", "r²SCAN relaxation of the glass in our DFT code, 5 runs (119 atoms): 201 to 391 s each on 16 vCPUs (Intel Xeon).", "levels of the glass in our DFT code, once with HSE06 and twice with dielectric-dependent PBE0, 5 runs (119 atoms): 186 to 902 s each on 16 vCPUs (AMD EPYC, Intel Xeon).", "r²SCAN relaxation of the glass in our DFT code, with no result: 1,004 s on 16 vCPUs (Intel Xeon).", "melt and quench of the insulator on the channel with PET-MAD, 10 runs (265 atoms): 810 to 1,502 s each on 16 vCPUs (AMD EPYC, Intel Xeon).", "r²SCAN relaxation of the stack in our DFT code, 10 runs (265 atoms): 335 to 1,090 s each on 16 vCPUs (AMD EPYC, Intel Xeon)."]}